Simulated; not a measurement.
{"formula": "Y5Sc4Ga4", "space_group": "I4/m", "property": "electric field gradients and quadrupole couplings", "method": {"name": "r²SCAN", "program": "dft", "known_error": "In our tests on 74 crystals, none a known magnet or with a U, 83 quadrupole couplings lay typically 10% from the measured ones, but small ones can be far off, and in four salts with nearly degenerate d orbitals Fe's Mössbauer splittings were mostly 1.6 to 3 times too large."}, "notes": ["The gradients are for atoms at rest. Vzz is the tensor's principal value of largest size. A coupling is the size of eQVzz/h, for the isotope's tabulated quadrupole moment Q (Stone, IAEA, INDC(NDS)-0833, 2021). A site's number counts its element's sites in the structure's order.", "The gradients are those of the magnetic state, whose order, uneven filling of the orbitals or slight distortion can give a site a gradient or an asymmetry that the structure's symmetry forbids. Where it makes a site's atoms differ, the largest is given. An NQR line leaves out the hyperfine field of that order, which would split it."], "caution": "Some of these results are doubtful; see the notes after them.", "structure": {"cell": {"a": 11.898, "c": 4.518}, "sites": [["Y", "2a", 0, 0, 0], ["Y", "8h", 0.3041, 0.3793, 0], ["Sc", "8h", 0.1035, 0.5852, 0], ["Ga", "8h", 0.0716, 0.248, 0]], "relaxed_in": "r²SCAN", "starting_structure": "a calculated one from the Alexandria database"}, "values": {"sites": {"Y1": {"Vzz_1e21_V_per_m2": -1.35, "asymmetry": 0.0}, "Y2": {"Vzz_1e21_V_per_m2": -2.81, "asymmetry": 0.34}, "Sc": {"Vzz_1e21_V_per_m2": 3.15, "asymmetry": 0.3, "isotope": "45Sc", "quadrupole_coupling_size_MHz": 16.8, "highest_NQR_line_MHz": 3.56}, "Ga": {"Vzz_1e21_V_per_m2": 2.83, "asymmetry": 0.66, "Vzz_axis": "at right angles to c (towards a neighbouring Y)", "isotope": "69Ga", "quadrupole_coupling_size_MHz": 11.7, "highest_NQR_line_MHz": 6.26}}}, "ground_state": {"method": "r²SCAN", "program": "dft", "energy_above_hull_meV_per_atom": 49, "magnetic_order": "ferrimagnetic", "kind_of_order_is_decided_in_this_method": false}, "notes_on_the_results": {"notes": ["By Löwdin's projections, Ga's p orbital along the axis of Vzz holds 0.96 electrons, and the two across it 0.99 each on average. These counts move charge from anions to cations, so they compare only between sites with like neighbours, and to about 0.03 electron. In our tests an imbalance of under 0.2 electron followed the gradient poorly.", "At Y1, Y2 and Sc, a coarser mesh of k-points may change the gradient by up to a quarter, or by 0.04 × 10²¹ V/m² where it is small.", "The remaining notes are on the crystal's structure and ground state.", "The magnetic order is undecided, since the lowest states are too close to rank with confidence. DFT often gives a metal weak moments that the real one lacks, so this one's may not be real."]}, "run_times": {"this_property": ["r²SCAN single point with electric field gradients, 2 runs (13 atoms, spin-polarised): 54 s (324 k-points) and 69 s (648 k-points) on 16 vCPUs (AMD EPYC).", "r²SCAN single point (13 atoms, 324 k-points, spin-polarised): 63 s on 16 vCPUs (AMD EPYC).", "Together these used 50 vCPU-minutes."]}}